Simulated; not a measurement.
{"formula": "Rb2Cu2ZrTe4", "space_group": "C222", "property": "band gap under pressure", "method": {"name": "r²SCAN+rVV10, from cells of slightly less and more volume with the shape and atoms relaxed, at 0 K", "program": "dft", "known_error": "In our tests of r²SCAN on nine mostly stiff crystals without moments, the gap's dE/d ln V was on average 1.0 eV from the measured one and its dE/dP 7 meV per GPa, though a soft crystal's error per GPa can be many times that."}, "notes": ["The slopes leave out spin–orbit coupling, which can change them.", "The remaining notes are on the crystal's structure and ground state.", "r²SCAN+rVV10 puts Cu's and Ag's filled d levels too high, so such a compound's gap is typically 0.6 to 1.1 eV too narrow, and can close."], "structure": {"cell": {"a": 6.181, "b": 14.718, "c": 6.178}, "sites": [["Rb", "4k", 0.25, 0.25, 0.2468], ["Cu", "2a", 0, 0, 0], ["Cu", "2c", 0.5, 0, 0.5], ["Zr", "2b", 0, 0.5, 0], ["Te", "8l", 0.2399, 0.1024, 0.7398]], "relaxed_in": "r²SCAN+rVV10", "starting_structure": "a calculated one, made by putting other elements into a structure from the Materials Project or the Crystallography Open Database and relaxing it with the learned potential PET-OMat"}, "values": {"gap_slope_with_pressure_meV_per_GPa": -90.0, "gap_slope_with_log_volume_eV": 2.44, "least_direct_gap_slope_with_log_volume_eV": 1.36, "hydrostatic_bulk_modulus_GPa": 27.1}, "ground_state": {"method": "r²SCAN+rVV10", "program": "dft", "energy_above_hull_meV_per_atom": 0, "band_gap_eV": 1.41, "band_gap_with_spin_orbit_eV": 1.4, "magnetic_order": "none"}, "notes_on_the_results": {"notes": ["With 2% less and more volume (steps of 0.02 in ln V), and the shape and atoms relaxed, the pressure changes by +0.58 and −0.51 GPa, which is a bulk modulus of 27.1 GPa. Each 1% of volume changes a by 0.26%, b by 0.48% and c by 0.26%.", "The r²SCAN+rVV10 gap changes by −50 meV when squeezed and by +48 meV when stretched, so dE/d ln V is 2.44 eV and dE/dP is −90.0 meV per GPa.", "The least direct gap changes by −28 meV when squeezed and by +27 meV when stretched, so its dE/d ln V is 1.36 eV and its dE/dP is −50.3 meV per GPa."]}, "run_times": {"this_property": ["r²SCAN+rVV10 relaxation in a fixed cell, 6 runs (9 atoms, 144 k-points): from 8 s (1 step) to 48 s (2 steps) on 16 vCPUs, summing to 99 s.", "r²SCAN+rVV10 single point with band energies, 3 runs (9 atoms, 36 k-points, bands at 30 k-points): 10 to 11 s each on 4 vCPUs (AMD EPYC), summing to 31 s.", "Together these used 28 vCPU-minutes."]}}